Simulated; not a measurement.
{"formula": "LiV(PO4)F", "space_group": "P-1", "property": "electric field gradients and quadrupole couplings", "method": {"name": "r²SCAN+U (U = 1 eV on V)", "program": "dft", "known_error": "In our tests on 74 crystals, none a known magnet or with a U, 83 quadrupole couplings lay typically 10% from the measured ones, but small ones can be far off, and in four salts with nearly degenerate d orbitals Fe's Mössbauer splittings were mostly 1.6 to 3 times too large."}, "notes": ["The gradients are for atoms at rest. Vzz is the tensor's principal value of largest size. A coupling is the size of eQVzz/h, for the isotope's tabulated quadrupole moment Q (Stone, IAEA, INDC(NDS)-0833, 2021). A site's number counts its element's sites in the structure's order.", "The gradients are those of the magnetic state, whose order, uneven filling of the orbitals or slight distortion can give a site a gradient or an asymmetry that the structure's symmetry forbids. Where it makes a site's atoms differ, the largest is given. An NQR line leaves out the hyperfine field of that order, which would split it.", "The remaining notes are on the crystal's structure and ground state.", "In our tests on oxides, the gap in r²SCAN with a U missed measured ones by 0.5 eV on average, and was about as often too wide as too narrow.", "r²SCAN+U can choose the wrong magnetic order, or give one to a crystal that really has none."], "caution": "Some of these results are doubtful; see the notes after them.", "structure": {"cell": {"a": 5.157, "b": 5.307, "c": 7.282, "alpha": 106.8, "beta": 108.91, "gamma": 97.96}, "sites": [["Li", "2i", 0.268, 0.6173, 0.1886], ["V", "1a", 0, 0, 0], ["V", "1b", 0, 0, 0.5], ["P", "2i", 0.3217, 0.6403, 0.7648], ["O", "2i", 0.1236, 0.6623, 0.8878], ["O", "2i", 0.2487, 0.7847, 0.6096], ["O", "2i", 0.3101, 0.3405, 0.6581], ["O", "2i", 0.3685, 0.2424, 0.0782], ["F", "2i", 0.1357, 0.9297, 0.2649]], "relaxed_in": "r²SCAN+U (U = 1 eV on V)", "starting_structure": "a calculated one from the Materials Project"}, "values": {"sites": {"Li": {"Vzz_1e21_V_per_m2": 0.119, "asymmetry": 0.3, "isotope": "7Li", "quadrupole_coupling_size_MHz": 0.115, "highest_NQR_line_MHz": 0.058}, "V1": {"Vzz_1e21_V_per_m2": -6.76, "asymmetry": 0.97, "isotope": "51V", "quadrupole_coupling_size_MHz": 8.5, "highest_NQR_line_MHz": 1.64}, "V2": {"Vzz_1e21_V_per_m2": -6.54, "asymmetry": 0.38, "Vzz_axis": "at 68° to its shortest bond (to O)", "isotope": "51V", "quadrupole_coupling_size_MHz": 8.22, "highest_NQR_line_MHz": 1.73}, "P": {"Vzz_1e21_V_per_m2": -1.38, "asymmetry": 0.23}, "O1": {"Vzz_1e21_V_per_m2": 8.82, "asymmetry": 0.26, "isotope": "17O", "quadrupole_coupling_size_MHz": 5.46, "highest_NQR_line_MHz": 1.62}, "O2": {"Vzz_1e21_V_per_m2": 9.47, "asymmetry": 0.06, "isotope": "17O", "quadrupole_coupling_size_MHz": 5.86, "highest_NQR_line_MHz": 1.76}, "O3": {"Vzz_1e21_V_per_m2": 9.1, "asymmetry": 0.35, "isotope": "17O", "quadrupole_coupling_size_MHz": 5.64, "highest_NQR_line_MHz": 1.65}, "O4": {"Vzz_1e21_V_per_m2": 9.31, "asymmetry": 0.15, "isotope": "17O", "quadrupole_coupling_size_MHz": 5.76, "highest_NQR_line_MHz": 1.72}, "F": {"Vzz_1e21_V_per_m2": 7.63, "asymmetry": 0.77}}}, "ground_state": {"method": "r²SCAN+U", "program": "dft", "energy_above_hull_meV_per_atom": 0, "magnetic_order": "ferromagnetic", "kind_of_order_is_decided_in_this_method": false}, "notes_on_the_results": {"notes": ["By Löwdin's projections, V1's d orbitals hold 3.16 electrons, and dxy + dx²−y² − (dxz + dyz)/2 − dz² is −0.52, with z along the axis of Vzz; V2's d orbitals hold 3.13 electrons, and dxy + dx²−y² − (dxz + dyz)/2 − dz² is −0.61, with z along the axis of Vzz. These counts move charge from anions to cations, so they compare only between sites with like neighbours, and to about 0.03 electron. A positive imbalance makes Vzz more positive, but uneven p orbitals, which aren't counted, often outweigh it.", "Where the asymmetry is near 1, Vzz's sign and axis say little.", "The remaining notes are on the crystal's structure and ground state.", "The magnetic order is undecided, since the lowest states are too close to rank with confidence.", "The gap depends on the order: in r²SCAN+U and on the same k-points, another state, with opposed spins and no net moment, has a gap that is 0.29 eV wider.", "The electrons with a U may settle in several states, and this is the lowest that a search found in this cell."]}, "run_times": {"this_property": ["r²SCAN+U single point with electric field gradients (16 atoms, 240 k-points, spin-polarised): 38 s on 16 vCPUs (AMD EPYC).", "r²SCAN+U single point (16 atoms, 240 k-points, spin-polarised): 47 s on 16 vCPUs (AMD EPYC).", "Together these used 23 vCPU-minutes."]}}